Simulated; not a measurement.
{"formula": "NiAl2Si2", "space_group": "Immm", "property": "band gap", "method": {"name": "HSE06, without phonons or spin–orbit coupling", "program": "dft", "known_error": "In our tests HSE06 closed several narrow gaps, of up to 0.3 eV, and an optical one of 0.75 eV. A zero can also be false where the real crystal has a lower symmetry."}, "structure": {"cell": {"a": 3.763, "b": 3.849, "c": 10.621}, "sites": [["Ni", "2a", 0, 0, 0], ["Al", "4j", 0.5, 0, 0.3579], ["Si", "4j", 0.5, 0, 0.122]], "relaxed_in": "r²SCAN", "starting_structure": "a calculated one from the Alexandria database"}, "values": {"band_gap_eV": 0.0}, "ground_state": {"method": "r²SCAN", "program": "dft", "energy_above_hull_meV_per_atom": 98, "band_gap_eV": 0.0, "magnetic_order": "none"}, "run_times": {"this_property": ["HSE06 single point with band energies (5 atoms, 243 k-points, bands at 12 k-points): 7 s on 16 vCPUs (AMD EPYC)."]}}